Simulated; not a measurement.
{"formula": "SrPdAu4", "space_group": "F-43m", "property": "Mössbauer parameters", "of": {"nucleus": "197Au"}, "method": {"name": "r²SCAN", "program": "dft", "known_error": "Those of linear gold(I) were 11 to 38% too small, and those of square-planar gold(III) up to 1.9 mm/s off, most of all where the measured one is near zero."}, "notes": ["Spin–orbit coupling is left out, which can move the gradients at and beside Au. In our tests it moved some heavy elements' by next to nothing, and Bi's in Bi₂Se₃ by over half."], "structure": {"cell": {"a": 7.837}, "sites": [["Sr", "4a", 0, 0, 0], ["Pd", "4c", 0.25, 0.25, 0.25], ["Au", "16e", 0.6244, 0.6244, 0.6244]], "relaxed_in": "r²SCAN", "starting_structure": "a calculated one from the Alexandria database"}, "values": {"sites": {"Au": {"isomer_shift_mm_per_s": null, "quadrupole_splitting_mm_per_s": -2.6, "Vzz_1e21_V_per_m2": -24.5, "asymmetry": 0, "Vzz_axis": "along ⟨111⟩"}}}, "ground_state": {"method": "r²SCAN", "program": "dft", "energy_above_hull_meV_per_atom": 98, "magnetic_order": "none"}, "notes_on_the_results": {"notes": ["The parameters are for atoms at rest. Velocities are for the γ ray of 77.3 keV. The splitting has the sign of eQVzz, for the ground level's tabulated quadrupole moment Q of +547 mb (Stone, IAEA, INDC(NDS)-0833, 2021).", "At Au the isomer shift comes out as +1.86 mm/s.", "By Löwdin's projections in the DFT code, Au's d orbitals hold 9.70 electrons, and dxy + dx²−y² − (dxz + dyz)/2 − dz² is +0.05, with z along the axis of Vzz. These counts move charge from anions to cations, so they compare only between sites with like neighbours, and to about 0.03 electron. A positive imbalance makes Vzz more positive, but uneven p orbitals, which aren't counted, often outweigh it.", "The isomer shift is against a source in Pt, from the density at the nucleus by a straight line that is fitted to the measured shifts of 12 sites. It misses those by nearly a fifth of their range, so the shift isn't given as a value.", "The remaining notes are on the crystal's structure and ground state.", "The crystal lies 98 meV per atom above another structure of this formula, one built by analogy with a form of EuPdCu₄, in space group P-6m2."]}, "run_times": {"this_property": ["r²SCAN single point with electric field gradients (6 atoms, 15×15×15 k-mesh): 48 s on 4 vCPUs (Intel Xeon).", "r²SCAN single point with electric field gradients on a coarser k-mesh as a check (6 atoms, 12×12×12 k-mesh): 27 s on 4 vCPUs (Intel Xeon).", "r²SCAN single point (6 atoms, 9×9×9 k-mesh): 13 s on 4 vCPUs (Intel Xeon).", "Together these used 5.9 vCPU-minutes."]}}